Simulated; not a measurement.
{"material": "amorphous SiO₂/largely crystalline HfO₂ with an oxide layer of 50% Po and 50% Y, at 3.6×10¹⁴ cations/cm²", "family": "thinner and thicker dipole layers between amorphous silica and largely crystalline hafnia", "design": {"dopant": "Y", "codopant": "Po", "share": 50, "cations": 4}, "added_cations_1e14_per_cm2": {"Po": 1.81, "Y": 1.81}, "method": "Learned potentials made this structure. NEP89 quenched the two films, and PET-MAD relaxed them, and then, with every mass set to 25 u, melted the middle of the stack at 5000 K, held it at 3200 K for 4.5 ps, cooled it to 1400 K in 9 ps and then to 100 K, and relaxed it. r²SCAN at 500 eV (PAW, Γ point, dipole correction) then relaxed it for up to 12 steps, towards 0.12 eV/Å. Atoms tagged 0 stayed where the potentials put them, and those tagged 2 moved as one body. The undoped stacks' and crystalline oxides' values were calculated beforehand in the DFT code, with the same PAW files. A threshold shift is the vacuum step of a blank, which is the same stack with a layer of HfO₂, less this stack's. The blank's layer has as many cations as this one. What HSE06 adds to the blank is taken from a blank with eight. No cell was tested for whether bonds still join the silica to the hafnia.", "check_against_measurements": "At this dose the method failed its check. With La, Al and Y, mean shifts from the blank were 0.165 V off, where predicting no shift gives 0.166, though the three came out in the measured order. From the stack with no layer, which wasn't the check's zero, they were 0.05 V off. The measured values were interpolated or scaled from other doses, and the other elements and quantities are unchecked at this one. No measured shift was compared for Po. Measured with Y alone, in other stacks: −0.14 V for 0.1 nm of its oxide, and −0.22 V for 0.7 nm (Zheng et al., IEEE Transactions on Electron Devices, 2022).", "limits": "There is no silicon channel, gate metal or fixed charge, and the layer was put at the interface by hand. The potentials have no explicit long-range electrostatics. PET-MAD's energies favour large dipoles more than r²SCAN's do, so it probably exaggerates differences between layers. The slab's free faces can set its gap. The melt's height is fixed by an assumed volume for each oxide, which the added thickness mostly repeats.", "note": "This is one small glass. Its step scatters from glass to glass by 0.6 to 1.2 V, depending on the layer, so only the mean of many is a prediction. A state's shares are as the DFT code divides it among the atoms, and another division would give other shares.", "zero_of_the_shifts": "The blank only adds HfO₂ to HfO₂, which should shift nothing, yet its vacuum step lies 0.21 ± 0.05 V from that of the stack with no layer, for an unknown cause. So the zero of these shifts is unsure by about that much, and those from the blank were mostly more negative than the measured ones.", "threshold_shift_of_all_cells_V": {"mean": -0.517, "standard_error": 0.073, "cells": 127, "mean_from_the_stack_with_no_layer": -0.297}, "r2SCAN": {"vacuum_step_hafnia_less_silica_eV": -2.154, "slab_gap_eV": 3.05, "highest_filled_state_shares": {"O": 0.94, "Si": 0.05, "Hf": 0.0, "Po": 0.0, "Y": 0.0}, "lowest_empty_state_shares": {"O": 0.48, "Si": 0.02, "Hf": 0.08, "Po": 0.42, "Y": 0.01}, "threshold_shift_V": 1.094, "largest_force_left_eV_per_angstrom": 0.047, "dopants": {"Po": {"effective_coordination_number": 3.72, "oxygen_bond_angstrom": 2.072, "share_of_its_oxygens_on_Si": 0.62, "share_of_its_oxygens_on_Hf": 0.62}, "Y": {"effective_coordination_number": 4.85, "oxygen_bond_angstrom": 2.245, "share_of_its_oxygens_on_Si": 0.18, "share_of_its_oxygens_on_Hf": 0.91}}, "Si_O_Si_bridges": 44, "oxygens_on_one_Si": 9, "O_O_bonds": 0}, "structure_from_the_learned_potentials": {"cell_angstrom": [10.5, 10.5, 28.0], "elements": "O O Si O O O O Si Si O O Si O O O Si O O Si Si Si O O Si O O O Si O O Si Si O O O O O Si Si O O O Si Si O O Si O O Si O O O O O O O O O Si O Si Si O O O O Si Si O O Si Hf O O O Hf Hf O O O Hf O Hf O Hf Hf O O Hf Hf O O O O Hf O O O O Hf Hf O Hf Hf O O O O O O O O O Hf Hf Hf Hf O O O O O Hf O O Hf O O O O Hf O O O Hf Hf O O O Hf O O O Po Y O O Y O O Po O O O", "tags": "10001011101011000110110111110011001110110101000100010101111001010000100011221212111121222222212221121212211211221112122212211111111212221122122111111111111", "positions_angstrom": [[9.742, 2.961, 10.391], [0.514, 7.755, 8.083], [7.578, 5.099, 6.121], [5.448, 2.96, 7.476], [10.151, 0.491, 11.227], [6.96, 9.418, 5.904], [8.841, 7.512, 11.541], [8.985, 3.36, 11.794], [2.536, 0.647, 9.416], [1.35, 4.02, 5.537], [0.14, 9.639, 13.47], [0.034, 3.964, 6.521], [1.25, 1.617, 9.394], [3.909, 9.362, 12.914], [3.249, 5.728, 5.767], [6.077, 6.374, 8.375], [7.47, 6.648, 5.548], [9.886, 6.066, 9.798], [10.226, 1.48, 9.948], [3.808, 7.034, 6.531], [5.773, 3.029, 11.271], [5.785, 4.663, 11.92], [5.039, 7.69, 5.702], [4.593, 2.822, 14.205], [0.994, 6.426, 11.813], [9.794, 2.59, 13.031], [5.988, 1.456, 10.593], [5.459, 6.11, 11.394], [6.71, 7.757, 7.808], [0.316, 5.029, 7.713], [6.212, 0.046, 9.879], [3.648, 9.517, 11.326], [4.504, 6.445, 7.905], [2.979, 3.756, 7.608], [4.4, 4.521, 14.51], [2.751, 0.357, 11.02], [7.451, 3.006, 11.67], [4.164, 3.02, 8.432], [9.863, 6.278, 11.394], [0.168, 6.419, 17.402], [4.05, 3.232, 5.284], [2.014, 6.149, 9.46], [5.555, 2.891, 5.869], [9.315, 8.827, 14.062], [9.461, 0.794, 8.715], [3.743, 1.508, 8.841], [9.966, 0.881, 7.186], [4.85, 9.623, 10.227], [0.534, 10.145, 6.873], [2.902, 4.169, 6.017], [2.411, 9.718, 8.612], [6.112, 6.277, 9.935], [6.595, 4.036, 5.357], [4.881, 2.516, 12.654], [0.008, 2.388, 6.909], [7.291, 9.527, 10.656], [6.183, 7.419, 12.114], [3.781, 6.168, 11.464], [2.596, 8.344, 10.913], [0.559, 6.25, 8.724], [9.084, 4.483, 5.956], [7.498, 8.401, 11.826], [1.488, 8.949, 7.527], [4.767, 3.564, 9.9], [8.576, 0.774, 6.376], [6.12, 1.372, 5.694], [6.996, 5.216, 7.657], [7.029, 0.372, 6.63], [2.368, 6.77, 10.911], [2.605, 8.134, 6.641], [6.599, 0.377, 8.255], [6.583, 7.89, 6.184], [1.5, 2.391, 16.559], [10.348, 9.232, 18.034], [6.448, 5.584, 22.708], [1.528, 0.336, 20.901], [4.184, 3.583, 18.612], [2.64, 9.083, 21.183], [2.064, 9.01, 15.567], [9.305, 3.834, 20.703], [0.648, 3.815, 17.884], [1.868, 5.462, 17.25], [7.915, 9.118, 13.253], [9.279, 3.82, 18.544], [4.005, 2.086, 22.672], [0.566, 10.027, 16.273], [0.053, 0.332, 22.289], [4.059, 0.336, 20.708], [9.254, 2.085, 22.663], [2.642, 2.085, 21.192], [7.889, 5.583, 21.18], [9.252, 5.588, 22.659], [6.449, 9.079, 22.708], [2.816, 2.135, 19.141], [1.196, 2.084, 22.716], [5.304, 0.33, 22.292], [4.056, 3.833, 20.708], [8.391, 3.622, 16.781], [8.152, 2.177, 19.062], [6.775, 3.831, 20.901], [4.102, 7.556, 18.491], [5.303, 7.33, 22.286], [3.041, 3.743, 16.992], [5.303, 3.832, 22.293], [7.891, 2.082, 21.185], [5.802, 6.887, 17.792], [3.011, 5.565, 19.012], [1.526, 3.834, 20.902], [5.216, 1.827, 18.247], [2.788, 9.079, 19.103], [9.303, 7.332, 20.696], [6.776, 0.332, 20.898], [1.16, 4.606, 15.361], [5.683, 4.211, 17.388], [6.727, 2.405, 16.927], [0.051, 3.833, 22.291], [3.554, 8.286, 14.562], [2.639, 5.585, 21.186], [1.195, 5.586, 22.71], [9.307, 0.337, 20.701], [9.209, 9.506, 15.545], [4.053, 7.331, 20.702], [6.448, 2.08, 22.712], [3.713, 0.329, 18.508], [2.752, 6.62, 14.04], [8.269, 7.28, 16.847], [8.993, 0.312, 18.522], [2.466, 0.7, 16.978], [7.061, 5.474, 15.084], [9.678, 7.271, 14.179], [8.474, 5.568, 19.062], [0.05, 7.333, 22.283], [7.972, 9.038, 19.013], [1.522, 7.334, 20.891], [4.006, 9.081, 22.658], [7.889, 9.082, 21.178], [5.497, 5.834, 16.032], [10.449, 1.286, 17.543], [6.773, 7.333, 20.89], [1.197, 9.08, 22.708], [9.304, 7.445, 18.485], [9.255, 9.084, 22.653], [4.004, 5.586, 22.663], [0.566, 1.291, 15.105], [0.707, 1.034, 12.943], [9.095, 5.737, 15.509], [5.663, 2.229, 15.251], [4.95, 9.375, 17.834], [6.806, 8.871, 16.746], [3.327, 6.78, 16.755], [5.357, 7.852, 15.299], [2.408, 4.671, 13.716], [9.309, 4.944, 12.14], [7.523, 0.521, 17.126], [2.964, 2.539, 14.491]]}, "structure_after_r2SCAN": {"cell_angstrom": [10.5, 10.5, 28.0], "elements": "O O Si O O O O Si Si O O Si O O O Si O O Si Si Si O O Si O O O Si O O Si Si O O O O O Si Si O O O Si Si O O Si O O Si O O O O O O O O O Si O Si Si O O O O Si Si O O Si Hf O O O Hf Hf O O O Hf O Hf O Hf Hf O O Hf Hf O O O O Hf O O O O Hf Hf O Hf Hf O O O O O O O O O Hf Hf Hf Hf O O O O O Hf O O Hf O O O O Hf O O O Hf Hf O O O Hf O O O Po Y O O Y O O Po O O O", "tags": "10001011101011000110110111110011001110110101000100010101111001010000100011221212111121222222212221121212211211221112122212211111111212221122122111111111111", "positions_angstrom": [[9.762, 3.005, 10.36], [0.514, 7.755, 8.083], [7.578, 5.099, 6.121], [5.448, 2.96, 7.476], [10.148, 0.542, 11.202], [6.96, 9.418, 5.904], [8.827, 7.535, 11.485], [8.988, 3.396, 11.758], [2.525, 0.656, 9.396], [1.35, 4.02, 5.537], [0.187, 9.731, 13.396], [0.034, 3.964, 6.521], [1.251, 1.641, 9.373], [3.922, 9.437, 12.894], [3.249, 5.728, 5.767], [6.077, 6.374, 8.375], [7.47, 6.648, 5.548], [9.892, 6.062, 9.797], [10.225, 1.512, 9.922], [3.808, 7.034, 6.531], [5.776, 3.057, 11.235], [5.798, 4.688, 11.906], [5.039, 7.69, 5.702], [4.574, 2.907, 14.13], [1.005, 6.442, 11.789], [9.792, 2.624, 12.988], [5.993, 1.476, 10.577], [5.472, 6.132, 11.383], [6.71, 7.757, 7.808], [0.316, 5.029, 7.713], [6.211, 0.069, 9.863], [3.654, 9.556, 11.308], [4.504, 6.445, 7.905], [2.979, 3.756, 7.608], [4.404, 4.613, 14.412], [2.732, 0.377, 11.005], [7.458, 3.046, 11.613], [4.164, 3.02, 8.432], [9.865, 6.31, 11.386], [0.16, 6.462, 17.288], [4.05, 3.232, 5.284], [2.02, 6.164, 9.448], [5.555, 2.891, 5.869], [9.374, 8.899, 13.966], [9.461, 0.794, 8.715], [3.743, 1.508, 8.841], [9.966, 0.881, 7.186], [4.844, 9.653, 10.205], [0.534, 10.145, 6.873], [2.902, 4.169, 6.017], [2.411, 9.718, 8.612], [6.132, 6.292, 9.932], [6.595, 4.036, 5.357], [4.851, 2.558, 12.588], [0.008, 2.388, 6.909], [7.283, 9.551, 10.636], [6.18, 7.452, 12.1], [3.788, 6.168, 11.43], [2.615, 8.366, 10.913], [0.559, 6.25, 8.724], [9.084, 4.483, 5.956], [7.494, 8.427, 11.795], [1.488, 8.949, 7.527], [4.761, 3.582, 9.889], [8.576, 0.774, 6.376], [6.12, 1.372, 5.694], [6.996, 5.216, 7.657], [7.029, 0.372, 6.63], [2.38, 6.798, 10.887], [2.605, 8.134, 6.641], [6.599, 0.377, 8.255], [6.583, 7.89, 6.184], [1.567, 2.487, 16.418], [10.362, 9.323, 17.909], [6.478, 5.725, 22.521], [1.559, 0.477, 20.715], [4.223, 3.708, 18.442], [2.67, 9.224, 20.997], [2.076, 9.07, 15.508], [9.336, 3.975, 20.516], [0.706, 3.918, 17.723], [1.895, 5.575, 17.071], [7.94, 9.157, 13.205], [9.332, 3.973, 18.373], [4.036, 2.227, 22.485], [0.597, 10.124, 16.164], [0.083, 0.474, 22.102], [4.089, 0.478, 20.521], [9.284, 2.226, 22.476], [2.673, 2.227, 21.006], [7.92, 5.724, 20.993], [9.283, 5.73, 22.472], [6.479, 9.22, 22.522], [2.852, 2.266, 18.945], [1.227, 2.225, 22.529], [5.334, 0.471, 22.106], [4.086, 3.974, 20.522], [8.46, 3.745, 16.617], [8.187, 2.326, 18.868], [6.805, 3.972, 20.714], [4.13, 7.683, 18.3], [5.333, 7.472, 22.099], [3.09, 3.883, 16.822], [5.334, 3.973, 22.107], [7.922, 2.224, 20.999], [5.828, 7.011, 17.644], [3.035, 5.711, 18.823], [1.556, 3.975, 20.716], [5.274, 1.958, 18.107], [2.84, 9.222, 18.924], [9.333, 7.474, 20.51], [6.806, 0.473, 20.712], [1.192, 4.728, 15.189], [5.751, 4.332, 17.261], [6.789, 2.527, 16.791], [0.081, 3.975, 22.105], [3.574, 8.336, 14.527], [2.67, 5.726, 20.999], [1.226, 5.727, 22.523], [9.338, 0.478, 20.514], [9.244, 9.571, 15.448], [4.084, 7.472, 20.515], [6.478, 2.221, 22.525], [3.78, 0.45, 18.323], [2.767, 6.713, 13.893], [8.28, 7.361, 16.652], [9.016, 0.434, 18.353], [2.53, 0.797, 16.806], [7.098, 5.504, 14.912], [9.757, 7.347, 14.044], [8.458, 5.689, 18.893], [0.081, 7.474, 22.097], [7.976, 9.165, 18.82], [1.553, 7.475, 20.705], [4.036, 9.222, 22.472], [7.92, 9.223, 20.991], [5.562, 5.915, 15.881], [10.516, 1.366, 17.423], [6.804, 7.474, 20.704], [1.228, 9.221, 22.522], [9.288, 7.552, 18.301], [9.285, 9.225, 22.467], [4.034, 5.727, 22.477], [0.591, 1.38, 14.998], [0.719, 1.118, 12.868], [9.128, 5.791, 15.328], [5.667, 2.332, 15.161], [4.958, 9.497, 17.569], [6.855, 8.992, 16.533], [3.372, 6.895, 16.551], [5.424, 7.904, 15.136], [2.456, 4.78, 13.585], [9.318, 4.976, 12.138], [7.564, 0.65, 16.941], [2.952, 2.624, 14.406]]}, "run_times": ["melt and quench of 2 cells with the learned potential PET-MAD, 64 runs (155 atoms): 2,011 to 4,575 s each on 4 vCPUs (AMD EPYC, Intel Xeon).", "r²SCAN relaxation, 128 runs (155 atoms): 317 to 1,698 s each on 16 vCPUs (AMD EPYC, Intel Xeon).", "HSE06 single point, 4 runs (155 atoms): 602 to 861 s each on 16 vCPUs (AMD EPYC)."]}